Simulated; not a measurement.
{"material": "P6₃/mmc Nd(0001) on P2₁3 CoSi(100)", "family": "joints between two conductors", "design": {"substrate": "CoSi", "film": "Nd", "fit": 1}, "method": "One abrupt interface between two stoichiometric slabs in vacuum, at 0 K, with the film strained to the substrate. Indices are on the axes of each space group's standard setting. Each crystal was relaxed beforehand in r²SCAN+rVV10 in VASP. The learned potential PET-MAD ranked its faces and endings, and with D3 chose the arrangement, and but for magnetic metals and some other magnets set the film's thinning and inner displacements and each slab's far face, which DFT holds as they are. r²SCAN+rVV10 in our DFT code (PAW, 480 eV, dipole correction) relaxed up to 6 Å on each side of the interface, and the same atoms of each slab alone, for up to three pairs of endings. The values are those of the pair with the highest work of separation less the cost of its two cuts, which is the potential's less what the bare slabs gain in DFT.", "check_against_measurements": {"summary": "The works were compared with published values for 30 pairs. The 6 pairs of solid elements, whose values rest on estimated surface energies, were 0.27 J/m² off (root mean square), but the 24 of a metal on a carbide, nitride or boride, mostly measured as liquid drops and then raised by 28% (the median by which the solid metals' calculated surface energies exceed their liquids' measured surface tensions), were 1.3 J/m² too high on average, and their differences hardly beat predicting none (1.15 against 1.26 J/m²). The work functions of 41 faces, nearly all of elements, were 0.31 eV off, and 0.11 eV too low on average. Works between other compounds, and the distance, are unchecked. About a fifth of the library was added after this comparison: most of its magnets, ordered alloys and semimetals, every crystal of over 24 atoms, and those with Pr, Nd or a noble gas.", "properties": {"work of separation": {"bar": "missed, with an error in a change of 1.18 J/m², against a bar of 0.45 and 1.44 for predicting no change", "least_change_taken_as_resolved": "1.45 J/m²"}, "contact potential": {"bar": "missed, with an error in a change of 0.41 eV, against a bar of 0.30 and 0.82 for predicting no change", "least_change_taken_as_resolved": "0.45 eV"}}}, "warnings": ["The 4f electrons of Nd are held in the core, as for a trivalent atom, by pslibrary's PAW files with an added f projector that was set by agreement with VASP.", "Nothing tests how far the two crystals would react in time, or whether this interface could be grown. Other faces, endings or oxygen contents can give very different values."], "caution": "Some of these results are doubtful; see the notes after them.", "substrate": {"formula": "CoSi", "space_group": "P2_13", "lattice_lengths_A": [4.376, 4.376, 4.376], "face": "(100)", "cells_in_the_ending": 1, "outer_planes_before_relaxing": "CoSi, CoSi at 0.9 Å, CoSi at 2.2 Å", "on_the_relaxed_bare_face": "each element's outermost atom lies at a depth of 0.0 Å for Si and 0.0 Å for Co", "bare_work_function_eV": 4.6}, "film": {"formula": "Nd", "space_group": "P6_3/mmc", "lattice_lengths_A": [3.691, 3.691, 11.843], "face": "(0001)", "cells_in_the_ending": 1, "outer_planes_before_relaxing": "Nd, Nd at 3.0 Å", "note": "The lattice lengths are the unstrained crystal's, and the bare levels the strained film's.", "bare_work_function_eV": 3.33}, "fit": "5 cells of Nd(0001) on 3 of CoSi(100), with [1-100] along [011], in 57.4 Å² and 92 atoms; the film is strained by +0.6% and −3.2% in the plane and +1.7% along its normal", "values": {"work_of_separation_J_per_m2": 3.39, "shortest_distance_across_A": 2.62, "contact_potential_eV": -1.28}, "standard_errors": {}, "definitions": {"work_of_separation_J_per_m2": "The energy to part the interface into two relaxed slabs, with the film still strained.", "shortest_distance_across_A": "The shortest distance between an atom of the substrate and one of the film.", "contact_potential_eV": "The film's work function less the substrate's, on the bare faces that join."}, "search": ["the learned potential PET-MAD, with D3's dispersion, relaxed 32 placings, and has a work of separation of 3.30 J/m² for this one", "CoSi ends, before relaxing and in one cell of its face, in CoSi, CoSi at 0.9 Å, CoSi at 2.2 Å", "Nd ends, before relaxing and in one cell of its face, in Nd, Nd at 3.0 Å", "the potential has no spin, and was given La in place of Nd"], "other_endings": [], "bonding": "shortest distance across 2.62 Å (Nd–Co, the film's atom first); contacts within 1.17 times their covalent radii and 0.7 Å of both atoms' shortest: Nd–Co 15.7 per nm² at 2.62–3.30 Å, Nd–Si 20.9 per nm² at 2.87–3.59 Å", "structure": {"cell_A": [[4.376, 4.376, 0.0], [-8.752, 4.376, 0.0], [0.0, 0.0, 35.84]], "symbols": "Co Si Si Co Co Si Si Co Co Si Si Co Co Si Si Co Co Si Si Co Co Si Si Co Co Si Si Co Co Si Si Co Co Si Si Co Co Si Si Co Co Si Si Co Co Si Si Co Co Si Si Co Co Si Si Co Co Si Si Co Co Si Si Co Co Si Si Co Co Si Si Co Nd Nd Nd Nd Nd Nd Nd Nd Nd Nd Nd Nd Nd Nd Nd Nd Nd Nd Nd Nd", "substrate_atoms": 72, "positions_from_the_learned_potential_A": [[-3.9, 6.13, 6.61], [-1.71, 6.94, 6.54], [-3.96, 8.32, 7.19], [-1.73, 4.79, 7.42], [-2.64, 7.03, 8.7], [-0.41, 6.15, 8.69], [-2.61, 4.78, 9.5], [-4.84, 3.9, 9.58], [-3.92, 6.1, 10.83], [-1.78, 6.97, 10.87], [-3.97, 8.34, 11.69], [-1.73, 4.83, 11.73], [-2.64, 7.02, 13.01], [-0.41, 6.15, 13.05], [-2.6, 4.78, 13.87], [-4.84, 3.91, 13.92], [-3.91, 6.09, 15.17], [-1.78, 6.98, 15.25], [-3.97, 8.32, 16.07], [-1.75, 4.83, 16.07], [-2.66, 6.99, 17.37], [-0.43, 6.13, 17.41], [-2.64, 4.75, 18.29], [-4.85, 3.86, 18.25], [0.47, 1.76, 6.61], [-6.08, 6.94, 6.54], [0.42, 3.94, 7.19], [-6.11, 4.79, 7.42], [1.74, 2.65, 8.7], [-4.78, 6.15, 8.69], [-6.98, 4.78, 9.5], [-4.84, 8.28, 9.58], [0.46, 1.72, 10.83], [-6.16, 6.97, 10.87], [0.41, 3.97, 11.69], [-6.11, 4.83, 11.73], [1.73, 2.64, 13.01], [-4.79, 6.15, 13.05], [-6.97, 4.78, 13.87], [-4.82, 8.29, 13.91], [0.47, 1.7, 15.16], [-6.13, 6.96, 15.22], [0.41, 3.96, 16.02], [-6.08, 4.84, 16.07], [1.73, 2.64, 17.28], [-4.81, 6.14, 17.64], [-6.99, 4.81, 18.19], [3.89, 3.97, 18.24], [0.47, 6.13, 6.61], [-1.71, 2.56, 6.54], [-3.96, 3.94, 7.19], [2.64, 4.79, 7.42], [-2.64, 2.65, 8.7], [-0.41, 1.77, 8.69], [1.77, 4.78, 9.5], [-0.46, 3.9, 9.58], [0.46, 6.1, 10.83], [-1.78, 2.59, 10.87], [-3.97, 3.97, 11.69], [2.64, 4.83, 11.73], [-2.64, 2.64, 13.01], [-0.41, 1.78, 13.05], [1.78, 4.78, 13.86], [-0.46, 3.91, 13.9], [0.46, 6.1, 15.16], [-1.77, 2.6, 15.24], [-3.96, 3.97, 16.07], [2.65, 4.84, 16.04], [-2.66, 2.62, 17.33], [-0.39, 1.75, 17.5], [1.7, 4.8, 18.18], [-0.47, 3.9, 18.17], [-5.02, 3.8, 29.3], [-3.54, 5.24, 26.48], [-6.18, 6.13, 23.21], [-4.64, 4.67, 20.76], [1.11, 2.05, 29.3], [2.59, 3.49, 26.48], [0.35, 4.39, 23.52], [1.58, 2.68, 20.28], [-4.14, 7.3, 29.3], [-7.04, 4.37, 26.48], [-1.01, 0.98, 23.19], [-3.56, 7.68, 20.52], [-1.51, 4.67, 29.3], [-0.03, 6.12, 26.48], [-2.47, 7.04, 23.47], [-0.55, 5.68, 20.41], [1.99, 5.55, 29.3], [-0.91, 2.62, 26.48], [-3.23, 3.82, 23.42], [-1.69, 2.24, 20.33]], "relaxed_positions_A": [[-3.9, 6.13, 6.61], [-1.71, 6.94, 6.54], [-3.96, 8.32, 7.19], [-1.73, 4.79, 7.42], [-2.64, 7.03, 8.7], [-0.41, 6.15, 8.69], [-2.61, 4.78, 9.5], [-4.84, 3.9, 9.58], [-3.92, 6.1, 10.83], [-1.78, 6.97, 10.87], [-3.97, 8.34, 11.69], [-1.73, 4.83, 11.73], [-2.64, 7.02, 13.01], [-0.41, 6.15, 13.05], [-2.6, 4.78, 13.87], [-4.84, 3.92, 13.93], [-3.91, 6.09, 15.2], [-1.78, 6.98, 15.27], [-3.98, 8.33, 16.09], [-1.77, 4.82, 16.11], [-2.69, 6.99, 17.42], [-0.44, 6.13, 17.46], [-2.67, 4.78, 18.33], [-4.88, 3.86, 18.3], [0.47, 1.76, 6.61], [-6.08, 6.94, 6.54], [0.42, 3.94, 7.19], [-6.11, 4.79, 7.42], [1.74, 2.65, 8.7], [-4.78, 6.15, 8.69], [-6.98, 4.78, 9.5], [-4.84, 8.28, 9.58], [0.46, 1.72, 10.83], [-6.16, 6.97, 10.87], [0.41, 3.97, 11.69], [-6.11, 4.83, 11.73], [1.73, 2.64, 13.01], [-4.79, 6.15, 13.05], [-6.97, 4.78, 13.87], [-4.82, 8.29, 13.92], [0.47, 1.71, 15.19], [-6.13, 6.96, 15.24], [0.4, 3.96, 16.03], [-6.09, 4.83, 16.11], [1.72, 2.65, 17.31], [-4.82, 6.13, 17.67], [-7.01, 4.82, 18.22], [3.87, 3.97, 18.27], [0.47, 6.13, 6.61], [-1.71, 2.56, 6.54], [-3.96, 3.94, 7.19], [2.64, 4.79, 7.42], [-2.64, 2.65, 8.7], [-0.41, 1.77, 8.69], [1.77, 4.78, 9.5], [-0.46, 3.9, 9.58], [0.46, 6.1, 10.83], [-1.78, 2.59, 10.87], [-3.97, 3.97, 11.69], [2.64, 4.83, 11.73], [-2.64, 2.64, 13.01], [-0.41, 1.78, 13.05], [1.78, 4.78, 13.87], [-0.46, 3.92, 13.91], [0.45, 6.1, 15.19], [-1.77, 2.59, 15.25], [-3.98, 3.98, 16.09], [2.64, 4.83, 16.08], [-2.67, 2.63, 17.35], [-0.41, 1.76, 17.53], [1.67, 4.8, 18.22], [-0.5, 3.91, 18.18], [-5.87, 3.23, 29.35], [-4.39, 4.68, 26.53], [-6.52, 5.33, 23.53], [-4.64, 4.5, 20.83], [0.26, 1.48, 29.35], [1.74, 2.93, 26.53], [-0.34, 3.47, 23.61], [1.6, 2.64, 20.25], [-4.99, 6.73, 29.35], [-7.89, 3.8, 26.53], [-1.24, 0.01, 23.46], [-3.51, 7.62, 20.45], [-2.37, 4.11, 29.35], [-0.89, 5.55, 26.53], [-2.86, 6.16, 23.54], [-0.54, 5.54, 20.44], [1.13, 4.98, 29.35], [-1.76, 2.05, 26.53], [-3.8, 2.6, 23.6], [-1.81, 2.33, 20.31]], "largest_force_eV_per_A": 0.063}, "notes_on_the_results": {"warnings": ["Alone, the slab of Nd has rearranged, moving an atom of Nd by 1.9 Å. Its bare levels are that slab's, and the work is measured against it."]}, "run_times": ["structure search with the learned potential PET-MAD and D3 (92 atoms): 148 s on 16 vCPUs (Intel Xeon).", "r²SCAN+rVV10 relaxation of a slab in our DFT code, 3 runs (72 to 92 atoms): 87 to 912 s each on 16 vCPUs (AMD EPYC).", "r²SCAN+rVV10 single point of a slab in our DFT code, 2 runs (72 to 92 atoms): 163 to 241 s each on 16 vCPUs (AMD EPYC, Intel Xeon).", "r²SCAN+rVV10 relaxation of a slab in our DFT code (20 atoms): 313 s on 16 vCPUs (AMD EPYC).", "r²SCAN+rVV10 single point of a slab in our DFT code (20 atoms): 83 s on 16 vCPUs (Intel Xeon)."]}